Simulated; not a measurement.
{"formula": "CoNiSi4", "space_group": "R-3m", "property": "electron–phonon coupling and superconductivity", "method": {"name": "Harmonic phonons and their coupling to the electrons by linear response in r²SCAN, without spin–orbit coupling, and then the isotropic Eliashberg equations, with an assumed μ* of 0.13, the conventional value (arXiv:cond-mat/9604124), which we take at the phonons' root mean square energy", "program": "dft", "known_error": "In our tests on 39 superconductors it gave 0.3 to 5.5 times the measured transition temperature, and typically 1.3 times, on 20 its λ was typically 1.5 times the value inferred from experiment, and a few metals that hardly superconduct, or don't, got transitions of up to 12 K."}, "notes": ["The mesh of phonons stands for a supercell 13 Å wide. The electrons' smearing of 0.4 eV, with which the phonons were calculated, can hide a weak charge-density wave. For the sums over the Fermi surface, the phonons and their coupling were interpolated onto a much denser mesh.", "A transition temperature of zero means that none was found down to 0.1 K."], "caution": "Some of these results are doubtful; see the notes after them.", "values": {"electron_phonon_coupling_lambda": 0.22, "lambda_by_the_element_that_moves": {"Co": 0.04, "Ni": 0.04, "Si": 0.14}, "three_lowest_branches_share_of_lambda_percent": 30, "most_strongly_coupled_share_of_the_zone_that_gives_half_of_lambda_percent": 30, "superconducting_temperature_K": 0.0, "superconducting_temperature_at_other_mu_star_K": {"0.10": 0, "0.16": 0}, "superconducting_temperature_anisotropic_K": 0.0, "sommerfeld_coefficient_with_phonon_enhancement_mJ_per_K2_per_mol_of_formula_units": 2.9, "states_of_both_spins_at_fermi_level_per_eV_per_atom": 0.17, "plasma_energy_eV": 5.8, "root_mean_square_fermi_speed_1e6_m_per_s": 0.99, "coupling_weighted_logarithmic_mean_phonon_energy_meV": 29, "coupling_weighted_root_mean_square_phonon_energy_meV": 36, "lambda_times_mean_square_phonon_energy_meV2": 290, "phonon_energy_below_which_half_of_lambda_lies_meV": 38, "highest_phonon_energy_meV": 54}, "structure": {"cell": {"a": 3.772, "c": 18.473}, "sites": [["Co", "3a", 0, 0, 0], ["Ni", "3b", 0, 0, 0.5], ["Si", "6c", 0, 0, 0.1232], ["Si", "6c", 0, 0, 0.373]], "relaxed_in": "r²SCAN", "starting_structure": "a calculated one from the Materials Project"}, "ground_state": {"method": "r²SCAN", "program": "dft", "energy_above_hull_meV_per_atom": 0, "magnetic_order": "none"}, "notes_on_the_results": {"notes": ["With an eighth of the points on the mesh for the Fermi surface, λ comes out 1% lower. The full mesh's density of states is within 3% of the converged one. The phonons' own mesh wasn't refined. The phonons were calculated directly at none of the wavevectors that would double the primitive cell, so an instability there could be missed."]}, "run_times": {"this_property": ["r²SCAN single point, 2 runs (6 atoms): 6 s (108 k-points) and 9 s (1,323 k-points) on 4 vCPUs (Intel Xeon).", "r²SCAN relaxation (6 atoms, 500 k-points, 4 steps): 5 s on 4 vCPUs (Intel Xeon 6975P-C).", "r²SCAN DFPT electron–phonon coupling with its ground state, Boltzmann resistivity and Eliashberg equations (6 atoms, 675 k-points, 25-point q-mesh, 12,800-point fine k- and q-mesh): 31 min on 60 vCPUs (Intel Xeon).", "Together these used 31 vCPU-hours."]}}